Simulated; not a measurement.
{"title": "O₂ breaking its O–O bond, on a free sheet of graphene", "sort": "an etchant's dissociation", "process": "chemical etching, by neutral molecules or atoms in a vacuum, with no ions, light or solvent", "equation": "the surface + O₂(g) → 2 O (each on 2 C)", "notation": "A star marks an atom that is bound to the rest of the solid, a dot a dangling bond, and (g) one molecule or atom in the gas.", "surface": "a free sheet of graphene.", "molecules": ["O₂, oxygen"], "series": [{"series": "A molecule breaks one of its bonds on a bare surface (the surface: a free sheet of graphene)", "what_changes": "the etchant", "here": "O₂"}, {"series": "A molecule breaks one of its bonds on a bare surface (the etchant: O₂)", "what_changes": "the surface and its site", "here": "a free sheet of graphene"}], "method": {"slab": "The sheet has the bulk crystal's lattice, and one atom is held so that it can't drift. For this record DFT relaxed all but the 1 held atoms of the slab's 50 (C₅₀), in a periodic cell of 12.27 by 12.27 Å at 120° (1.30 nm²) that is 15 Å high.", "dft": "Plane-wave PAW DFT, with a cutoff of 540 eV (around which the plane waves fade out), a 3×3 mesh of k-points shifted from Γ by 0.5 and 0.5 of a step, Gaussian smearing of 0.2 eV and a dipole correction. Each gas is one molecule in a box, at the same cutoff. Structures were converged on r²SCAN+rVV10's own forces, to 0.03 eV/Å unless a doubt says otherwise, by our optimiser, in which a learned potential only chooses the next point. Each energy is then a single point with a search for lower electronic states, magnetic ones included. The values in rev-vdW-DF2 and RPBE are such single points on r²SCAN+rVV10's structures, and not those methods' own minima or saddles. RPBE has no dispersion term, so can put a state that dispersion binds, as it does a large adsorbed molecule, far too high.", "search": "Paths were searched with the potential PET-MAD (PET-MAD-S 1.6, learned from r²SCAN without spin), with D3(BJ) added. From 5 choices of reacting atoms it relaxed 98 poses with the bonds half made, tried to climb from 15 of them to saddles, and drove the bonds from 10 other starts, and found 8 paths, repeats included. The choices were of these sorts: with only O drawn to C; with O drawn to C and O to C. 5 of the lowest paths were then tried in DFT. The record gives one that runs downhill from the gas if there is one, and otherwise the lowest, preferring those without side reactions. Each saddle has a negative curvature in DFT, and was followed down on both sides. A lower path, or another reaction altogether, may exist. Any barrier between the gas and the path's start wasn't searched for in DFT. Beside those counts, a second search from 28 new starts, with another learned potential, offered DFT two further paths. The lowest product was sought from poses of the whole gas, and then by 352 relaxations in another learned potential, with the fragments set down at random sites or as in like cases' products. DFT relaxed 3 of the forms that those searches gave. The times that are listed leave out those searches' runs on the potentials.", "zero_point_terms": "They are harmonic, from the vibrations of 10 atoms at and around the reacting bonds, with all the others held.", "warnings": "The optimiser's points go through the program's interface for dynamics, which can warn of a trajectory's energy whenever the search jumps to an unrelated structure. A real change of electronic state at a given structure shows against its single point, and is then listed as a doubt."}, "known_errors": ["This sort of step hasn't been checked against measurements. Where 17 saddles from the same search were set against experiments, mostly for small molecules on silicon and metals, r²SCAN+rVV10's energy from the gas was off by 0.38 eV on average (70% of their mean size), and too low in 16. In a related check of 14 measured bonds of H, O, Cl and I atoms to metals, r²SCAN+rVV10 overbound by a mean 12% (28% in the four with a halogen), where RPBE erred by 5%.", "In a random 44 steps with a whole barrier, a harder search from another seed moved that by a mean 0.04 eV (3%), and lowered no highest saddle by over 0.05 eV, but in two it found only a barrier 0.3 or 0.5 eV (5 or 48%) higher. Of eight with a partial or stray path, it lowered one by 1.05 eV (75% of those barriers' mean). Of 11 with no barrier, it gave a saddle in one. ", "Energies are electronic ones, extrapolated to no smearing, with no zero-point, thermal or entropy terms and no spin–orbit coupling. They hold for this slab and coverage, and the slab's size wasn't varied for this case."], "doubts": ["Some of these results are doubtful; see the notes after them."], "reacting_bonds": {"mechanism_searched": "One O–O bond parts. The halves were drawn towards open atoms of the surface, but are free to end anywhere, or to part further.", "site_and_mechanism": "with O drawn to C and O to C", "bonds_to_break": ["O51–O52"], "pairs_that_the_search_drew_together": ["C2–O51", "C32–O52"]}, "outcome": "One saddle was found on the path. The lowest product found is another form of 2 O (each on 2 C).", "values": [{"quantity": "barrier", "definition": "The energy of the saddle less that of the path's start.", "eV": {"r²SCAN+rVV10": 3.62, "rev-vdW-DF2": 3.07, "RPBE": 3.58}, "agreement": "The slab's 2 methods with dispersion span 0.55 eV, or 15% of r²SCAN+rVV10's value.", "zero_point_term_to_add_eV": {"r²SCAN+rVV10": 0.0}}, {"quantity": "saddle's energy from the gas", "definition": "The energy of the saddle less that of the reactants apart. It's negative where the saddle lies below the gas's level.", "eV": {"r²SCAN+rVV10": 3.49, "rev-vdW-DF2": 2.96, "RPBE": 3.65}, "agreement": "The slab's 2 methods with dispersion agree on the sign, and span 0.53 eV, or 15% of r²SCAN+rVV10's value. RPBE, without dispersion, has the same sign as r²SCAN+rVV10.", "zero_point_term_to_add_eV": {"r²SCAN+rVV10": 0.01}}, {"quantity": "reverse barrier", "definition": "The energy of the saddle less that of the path's end.", "eV": {"r²SCAN+rVV10": 1.63, "rev-vdW-DF2": 1.32, "RPBE": 1.36}, "agreement": "The slab's 2 methods with dispersion span 0.31 eV, or 19% of r²SCAN+rVV10's value.", "zero_point_term_to_add_eV": {"r²SCAN+rVV10": -0.07}}, {"quantity": "largest rise", "definition": "Each method's own largest rise from one state to a later one, between the reactants and the products, among the states that it calculated. In r²SCAN+rVV10 it's from the path's start to the saddle.", "eV": {"r²SCAN+rVV10": 3.62, "rev-vdW-DF2": 3.07, "RPBE": 3.65}, "agreement": "The slab's 2 methods with dispersion span 0.55 eV, or 15% of r²SCAN+rVV10's value.", "zero_point_term_to_add_eV": {"r²SCAN+rVV10": 0.0}}, {"quantity": "adsorption energy", "definition": "The energy of the path's start less that of the reactants apart. It's negative where the gas binds, before it reacts. Only places near the reacting sites were searched.", "eV": {"r²SCAN+rVV10": -0.12, "rev-vdW-DF2": -0.11, "RPBE": 0.07}, "agreement": "The slab's 2 methods with dispersion agree on the sign, and span 0.01 eV, or 8% of r²SCAN+rVV10's value. RPBE, without dispersion, has the opposite sign to r²SCAN+rVV10.", "zero_point_term_to_add_eV": {"r²SCAN+rVV10": 0.01}}, {"quantity": "reaction energy", "definition": "The energy of the path's end less that of the reactants apart. It's negative where the step releases energy. The product is the minimum in which this path ends, and may not be the lowest.", "eV": {"r²SCAN+rVV10": 1.86, "rev-vdW-DF2": 1.64, "RPBE": 2.29}, "agreement": "The slab's 2 methods with dispersion agree on the sign, and span 0.22 eV, or 12% of r²SCAN+rVV10's value. RPBE, without dispersion, has the same sign as r²SCAN+rVV10.", "zero_point_term_to_add_eV": {"r²SCAN+rVV10": 0.07}}, {"quantity": "reaction energy to the lowest product found", "definition": "The energy of the same bond's splitting, to the lowest product of a separate search over sites and conformers, which a learned potential proposed and DFT relaxed. No path to that product was calculated. This case's series take this value. In it O51 is bonded to C28 and C4; O52 is bonded to C9 and C34.", "eV": {"r²SCAN+rVV10": 1.63, "rev-vdW-DF2": 1.42, "RPBE": 2.04}, "agreement": "The slab's 2 methods with dispersion agree on the sign, and span 0.21 eV, or 13% of r²SCAN+rVV10's value. RPBE, without dispersion, has the same sign as r²SCAN+rVV10."}], "rate_constants": {"about": "log₁₀ of rates in s⁻¹ over one saddle at one site, by harmonic transition-state theory. Each takes its method's energies, and r²SCAN+rVV10's quantum vibrations of the atoms that the zero-point terms cover, with those under 50 cm⁻¹ raised to that. The spread is that of the methods with dispersion. It isn't the whole error, since tunnelling, other paths, anharmonic motion and the other atoms' entropy are left out. None is given where a barrier is too low for the theory, or from a molecule that the method binds by under 3kT. They haven't been checked against measurements, and aren't rates of growth or etching.", "tables": [{"of": "From the gas over the saddle. It's for a free site and an ideal gas at 1 Torr, and holds while adsorbed molecules mostly desorb again. None is given where they would mostly fill the site.", "rates": [{"celsius": 25, "log10_per_second": {"r²SCAN+rVV10": -57.4, "rev-vdW-DF2": -48.4, "RPBE": -60.0}, "spread_in_decades": 9.0}, {"celsius": 250, "log10_per_second": {"r²SCAN+rVV10": -32.1, "rev-vdW-DF2": -26.9, "RPBE": -33.6}, "spread_in_decades": 5.2}, {"celsius": 600, "log10_per_second": {"r²SCAN+rVV10": -18.4, "rev-vdW-DF2": -15.3, "RPBE": -19.3}, "spread_in_decades": 3.1}]}, {"of": "From the path's start over the saddle. The molecule can desorb instead, so this doesn't rank gases by how readily they react.", "rates": [{"celsius": 25, "log10_per_second": {"r²SCAN+rVV10": -50.7, "rev-vdW-DF2": -41.4, "RPBE": null}, "spread_in_decades": 9.3}]}, {"of": "Backwards from the path's end over the saddle.", "rates": [{"celsius": 25, "log10_per_second": {"r²SCAN+rVV10": -13.5, "rev-vdW-DF2": -8.3, "RPBE": -9.0}, "spread_in_decades": 5.2}, {"celsius": 250, "log10_per_second": {"r²SCAN+rVV10": -1.9, "rev-vdW-DF2": 1.1, "RPBE": 0.7}, "spread_in_decades": 3.0}, {"celsius": 600, "log10_per_second": {"r²SCAN+rVV10": 4.3, "rev-vdW-DF2": 6.1, "RPBE": 5.9}, "spread_in_decades": 1.8}]}]}, "states": {"about": "All of these are r²SCAN+rVV10's, unless a key names another method. An atom's number is its place in the cell, and a bonded neighbour is any atom within about 1.3 times the sum of the covalent radii, which at a saddle can be a mere contact. Energies count from the surface before the step, with any arriving gas far away. An imaginary wavenumber is from DFT's curvature along a direction that the optimiser's model gave, so its size is a lower limit. Stiff vibrations are the harmonic ones above 1300 cm⁻¹, of the atoms around the reacting bonds alone. Atoms' moments are Hirshfeld's. Where a molecule has no bound empty level, its LUMO is a state of its box. The dipole is the whole cell's, and is positive where its positive end is on top.", "in_order": [{"state": "the surface before the step", "is": "a minimum", "stiff_vibrations_per_cm": [1367, 1396, 1412, 1436, 1487, 1544, 1549], "bonded_neighbours_Å": {"C2": "C46 1.42, C27 1.42, C26 1.42", "C32": "C7 1.42, C13 1.42, C8 1.42"}, "bader_charges_e": {"C2": 0.0, "C32": 0.0}, "work_function_eV": 4.27, "dipole_e_Å": 0.0}, {"state": "the arriving gas", "is": "a molecule of O₂", "lengths_Å": {"O51–O52": 1.21}, "stiff_vibrations_per_cm": [1627], "bonded_neighbours_Å": {"O51": "O52 1.21", "O52": "O51 1.21"}, "bader_charges_e": {"O51": 0.0, "O52": 0.0}, "moments_muB": {"molecule": 2.0, "O51": 1.0, "O52": 1.0}, "homo_lumo_gap_eV": {"r²SCAN+rVV10": 3.44}}, {"state": "the path's start", "is": "a minimum", "energy_eV": -0.12, "lengths_Å": {"O51–O52": 1.21, "C2–O51": 3.28, "C32–O52": 3.14}, "stiff_vibrations_per_cm": [1367, 1395, 1411, 1435, 1486, 1544, 1548, 1599], "bonded_neighbours_Å": {"C2": "C46 1.42, C27 1.42, C26 1.42", "C32": "C13 1.42, C7 1.42, C8 1.42", "O51": "O52 1.21", "O52": "O51 1.21"}, "bader_charges_e": {"C2": 0.0, "C32": 0.0, "O51": -0.01, "O52": -0.01, "sum over the atoms from the gas": -0.02}, "moments_muB": {"cell": 2.0, "C2": 0.0, "C32": 0.0, "O51": 0.99, "O52": 0.99}, "work_function_eV": 4.44, "dipole_e_Å": -0.01}, {"state": "the saddle", "is": "a saddle", "energy_eV": 3.49, "lengths_Å": {"O51–O52": 1.9, "C2–O51": 1.45, "C32–O52": 1.45}, "imaginary_wavenumber_per_cm": 414, "stiff_vibrations_per_cm": [1302, 1315, 1406, 1509, 1555], "bonded_neighbours_Å": {"C2": "O51 1.45, C26 1.50, C27 1.50, C46 1.51", "C32": "O52 1.45, C8 1.50, C7 1.50, C13 1.51", "O51": "C2 1.45", "O52": "C32 1.45"}, "bader_charges_e": {"C2": 0.48, "C32": 0.48, "O51": -0.6, "O52": -0.6, "sum over the atoms from the gas": -1.2}, "moments_muB": {"cell": 0.46, "C2": 0.01, "C32": 0.01, "O51": 0.21, "O52": 0.21}, "work_function_eV": 5.52, "dipole_e_Å": -0.51}, {"state": "the path's end", "is": "a minimum", "energy_eV": 1.86, "lengths_Å": {"O51–O52": 4.38, "C2–O51": 1.45, "C32–O52": 1.45}, "stiff_vibrations_per_cm": [1325, 1344, 1360, 1378, 1469, 1523, 1557], "bonded_neighbours_Å": {"C2": "O51 1.45, C27 1.47, C26 1.47, C46 1.49", "C32": "O52 1.45, C7 1.47, C8 1.47, C13 1.49", "O51": "C2 1.45, C46 1.46", "O52": "C32 1.45, C13 1.46"}, "bader_charges_e": {"C2": 0.38, "C32": 0.38, "O51": -0.85, "O52": -0.85, "sum over the atoms from the gas": -1.7}, "work_function_eV": 4.9, "dipole_e_Å": -0.37, "other_bonds_since_the_reactants": "C13–O52 and C46–O51 formed"}]}, "structures": {"about": "Positions in Å of the reacting groups and the atoms that hold them, with the vacuum along +z. The minima and saddles are r²SCAN+rVV10's. The slab is periodic in its plane, so two bonded atoms may be printed a cell apart.", "the path's start": "C2 -1.23 2.13 6.00; C7 1.23 2.13 5.99; C8 0.00 4.25 6.00; C13 2.45 4.25 6.00; C26 0.00 1.42 5.99; C27 -1.23 3.54 6.00; C32 1.23 3.54 5.99; C46 -2.45 1.42 6.01; O51 -0.21 2.65 9.07; O52 0.81 3.29 9.10", "the saddle": "C2 -1.15 2.19 6.49; C7 1.22 2.09 6.01; C8 -0.05 4.29 6.01; C13 2.44 4.26 6.35; C26 0.03 1.40 6.01; C27 -1.24 3.60 6.01; C32 1.14 3.51 6.49; C46 -2.46 1.43 6.35; O51 -0.83 2.37 7.89; O52 0.82 3.32 7.89", "the path's end": "C2 -1.21 2.14 6.36; C7 1.22 2.09 6.12; C8 -0.04 4.28 6.12; C13 2.49 4.28 6.28; C26 0.03 1.40 6.12; C27 -1.23 3.59 6.12; C32 1.20 3.54 6.36; C46 -2.50 1.40 6.28; O51 -1.90 1.74 7.57; O52 1.89 3.94 7.57"}, "notes_on_the_results": {"doubts": ["DFT also followed a path whose top lies 0.44 eV lower. It was passed over for a side reaction or for its product, so there may be an easier way."]}, "run_times": ["search for the step's paths with the learned potential PET-MAD and D3(BJ) (52 atoms): 916 s on 16 vCPUs (AMD EPYC).", "starts for a second search with the learned potential PET-MAD and D3(BJ) (52 atoms): 72 s on 8 vCPUs (Intel Xeon).", "searches for saddles and their ends with a learned potential, and not DFT (52 atoms): 89 s on one shared H100.", "single points on a second search's paths with the learned potential PET-MAD and D3(BJ) (52 atoms): 34 s on 4 vCPUs (AMD EPYC).", "r²SCAN+rVV10 relaxation, with the learned potential PET-MAD choosing the steps, 5 runs (50 to 52 atoms): 47 to 593 s each on 16 vCPUs (AMD EPYC 9755, Intel Xeon, Intel Xeon 6975P-C).", "r²SCAN+rVV10 single point, with a search for lower electronic states, 8 runs (50 to 52 atoms): 85 to 598 s each on 16 vCPUs (AMD EPYC, AMD EPYC 9755, Intel Xeon, Intel Xeon 6975P-C).", "r²SCAN+rVV10 relaxation of a molecule in the DFT code, with the learned potential PET-MAD choosing the steps (2 atoms): 62 s on 8 vCPUs (AMD EPYC).", "r²SCAN+rVV10 single point of a molecule in the DFT code, with a search for lower electronic states (2 atoms): 50 s on 8 vCPUs (AMD EPYC).", "r²SCAN+rVV10 search for saddles and their ends in the DFT code, with the learned potential PET-MAD choosing the steps (52 atoms): 19,809 s on 16 vCPUs (Intel Xeon).", "rev-vdW-DF2 single point, with a search for lower electronic states, 2 runs (50 to 52 atoms): 60 to 65 s each on 16 vCPUs (Intel Xeon, Intel Xeon 6975P-C).", "RPBE single point, with a search for lower electronic states, 2 runs (50 to 52 atoms): 37 to 80 s each on 16 vCPUs (Intel Xeon, Intel Xeon 6975P-C).", "rev-vdW-DF2 single point of a molecule in the DFT code, with a search for lower electronic states (2 atoms): 35 s on 8 vCPUs (Intel Xeon).", "RPBE single point of a molecule in the DFT code, with a search for lower electronic states (2 atoms): 17 s on 8 vCPUs (Intel Xeon).", "rev-vdW-DF2 single points on 3 structures in the DFT code, with a search for lower electronic states (52 atoms): 354 s on 16 vCPUs (Intel Xeon).", "RPBE single points on 3 structures in the DFT code, with a search for lower electronic states (52 atoms): 250 s on 16 vCPUs (Intel Xeon).", "r²SCAN+rVV10 force constants by finite differences in the DFT code, 4 runs (50 to 52 atoms): 444 to 3,002 s each on 16 vCPUs (AMD EPYC, Intel Xeon).", "r²SCAN+rVV10 force constants by finite differences in the DFT code (2 atoms): 119 s on 8 vCPUs (Intel Xeon)."]}